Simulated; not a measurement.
{"formula": "YBi(PO4)2", "space_group": "I-4m2", "property": "electronic permittivity and Born charges", "method": {"name": "HSE06 perturbation theory, with the ions held, on the structure from r²SCAN", "program": "dft", "known_error": "In our tests of HSE06 on 19 crystals without moments, the electronic permittivity was typically 2% from the measured one, and at worst 35% too low."}, "notes": ["The indices and the reflectance, at normal incidence, hold well below the gap and above the vibrations, and the polarisability is by Clausius and Mossotti's relation. A single permittivity is a mean over directions, and the single index and the reflectance follow from the mean electronic permittivity. The principal indices are listed lowest first, and the birefringence is their spread.", "Tensors have x along a and y in the plane of a and b, and a Born tensor is that of the atom at its site's listed position, with a row for each direction of the field. An element's sites are numbered in the structure's order.", "The structure's stability wasn't tested in HSE06.", "The values leave out spin–orbit coupling.", "The remaining notes are on the crystal's structure and ground state.", "With spin–orbit coupling a gap in r²SCAN is usually too narrow, so it needn't be nearer the real one than the gap without."], "structure": {"cell": {"a": 7.015, "c": 6.11}, "sites": [["Y", "2a", 0, 0, 0], ["Bi", "2c", 0, 0.5, 0.25], ["P", "2b", 0, 0, 0.5], ["P", "2d", 0, 0.5, 0.75], ["O", "8i", 0.1696, 0, 0.6606], ["O", "8i", 0.3247, 0, 0.0966]], "relaxed_in": "r²SCAN", "starting_structure": "a calculated one, made by putting other elements into a structure from the Materials Project or the Crystallography Open Database and relaxing it with the learned potential PET-OMat"}, "values": {"electronic_permittivity": 3.4, "refractive_index": 1.84, "principal_refractive_indices": [1.804, 1.804, 1.919], "birefringence": 0.115, "reflectance_below_the_gap": 0.088, "electronic_polarisability_Å3_per_formula_unit": 15.9, "electronic_permittivity_tensor": [[3.25, 0, 0], [0, 3.25, 0], [0, 0, 3.68]], "born_charges_e": [{"site": "Y", "mean": 3.98, "tensor": [[3.92, 0, 0], [0, 3.92, 0], [0, 0, 4.1]]}, {"site": "Bi", "mean": 4.98, "tensor": [[4.66, 0, 0], [0, 4.66, 0], [0, 0, 5.62]]}, {"site": "P1", "mean": 4.07, "tensor": [[3.71, 0, 0], [0, 3.71, 0], [0, 0, 4.78]]}, {"site": "P2", "mean": 3.64, "tensor": [[2.98, 0, 0], [0, 2.98, 0], [0, 0, 4.97]]}, {"site": "O1", "mean": -2.14, "tensor": [[-3.18, 0, -0.87], [0, -1.02, 0], [-0.61, 0, -2.23]]}, {"site": "O2", "mean": -2.02, "tensor": [[-2.49, 0, -0.2], [0, -0.95, 0], [-0.48, 0, -2.64]]}]}, "ground_state": {"method": "r²SCAN", "program": "dft", "energy_above_hull_meV_per_atom": 22, "magnetic_order": "none"}, "notes_on_the_results": {"notes": ["The remaining notes are on the crystal's structure and ground state.", "Without spin–orbit coupling, a wide gap in r²SCAN of an oxide of Bi is typically within about 10% of the measured edge of absorption."]}, "run_times": {"this_property": ["HSE06 single point (12 atoms, 3×3×3 k-mesh): 10 s on 16 vCPUs (AMD EPYC).", "HSE06 DFPT permittivity and Born charges with their ground state (12 atoms, 3×3×3 k-mesh, further k-points of its own for the field's response): 30 s on 16 vCPUs (AMD EPYC).", "Together these used 11 vCPU-minutes."]}}